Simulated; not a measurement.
{"material": "amorphous Al₆₈Sr₃₂ oxide", "family": "amorphous high-κ oxides", "design": {"base": "Al", "second": "Sr", "second_percent": 32, "third": null, "third_percent": 0, "fourth": null, "fourth_percent": 0, "nitrogen": 0}, "nominal_atomic_percent": {"Al": 29.06, "O": 57.26, "Sr": 13.68}, "method": "One cell of this glass, which learned potentials quenched from the melt and DFT then relaxed. One cell's values scatter about the glass's. Springs kept the hot anions from pairing. So fast a quench leaves more disorder than a real glass has, and the composition may really crystallise or unmix. VASP then calculated the cells in r²SCAN+rVV10 at one k-point, without spin. A cell counts as relaxed if no force is over 0.15 eV/Å. A learned potential proposes how the ions follow a strain or a field, and directions in which it slides are pinned. That can leave one cell's modulus a fifth too high. The moduli are Voigt's averages, an upper bound. Neighbours are counted within 1.32 times the cation's usual distance to its three nearest anions, and their means are over the cations. The mean bond length averages each kind of bond's median. The formation energy is from the elements' crystals and molecules, whose runs had their own cutoff and k-meshes, with no correction. The electrons' responses are plain r²SCAN's. The spectrum is of independent electrons on a finer mesh, with the empty bands raised by HSE06's shift. Tauc's line is fitted where α is 30,000 to 200,000 per cm, and no gap is given where it ends well below the cells' lowest transitions. The index is at 633 nm, from ε∞ in a finite field, with that spectrum's dispersion.", "check_against_measurements": {"summary": "Against measurements on dense films and bulk glasses of oxides and oxynitrides, this method's mean error, and its root-mean-square error in a change, were: density 1% low and 5% (45 cases); Young's modulus 18% low and 21% (29 cases); index 1% high and 3% (34 cases); dielectric constant κ 3% low and 37% (76 cases); Tauc gap 13% low and 23% (31 cases, and 1 with no value). Over amorphous materials of all sorts, they were 1% high and 2% for 50 bond lengths, and 1% high and 13% for 53 coordination numbers. No formation energy or thermal conductivity was compared.", "properties": {"density": {"bar": "met", "least_change_taken_as_resolved": "12%"}, "Young's modulus": {"bar": "missed, with an error in a change of 21% (23% among films), against a bar of 11% and 64% for predicting no change", "least_change_taken_as_resolved": "26%"}, "refractive index": {"bar": "missed, with an error in a change of 4.1% among films, against a bar of 3.5% and 19% for predicting no change", "least_change_taken_as_resolved": "7%"}, "dielectric constant κ": {"bar": "missed, with an error in a change of 37% (45% among films), against a bar of 15% and 90% for predicting no change", "least_change_taken_as_resolved": "57%"}, "Tauc gap": {"bar": "missed, with an error in a change of 23%, against a bar of 9% and 39% for predicting no change", "least_change_taken_as_resolved": "26%"}, "mean bond length": {"bar": "missed, with an error in a change of 2.7% among films, against a bar of 2% and 22% for predicting no change", "least_change_taken_as_resolved": "4%"}, "mean coordination number": {"bar": "missed, with an error in a change of 13% (15% among films), against a bar of 10% and 69% for predicting no change", "least_change_taken_as_resolved": "17%"}}}, "atoms_in_the_cell": {"Al": 30, "O": 59, "Sr": 14}, "density_g_per_cm3": 3.467, "youngs_modulus_gpa": 82.575, "mean_coordination": 5.045, "mean_bond_length_angstrom": 2.146, "formation_energy_ev_per_atom": -3.259, "static_dielectric_constant": 9.755, "refractive_index": 1.669, "tauc_gap_ev": 5.161, "bulk_modulus_gpa": 65.85, "shear_modulus_gpa": 31.981, "electronic_dielectric_constant": 2.736, "hse06_gap_between_levels_at_gamma_ev": 4.926, "failures": [], "structure_from_the_learned_potential": {"cubic_cell_side_angstrom": 11.264, "positions_angstrom": {"Al": [[10.01, 10.75, 5.768], [3.272, 6.677, 10.836], [5.548, 6.335, 4.077], [10.785, 7.695, 1.811], [10.312, 4.417, 10.304], [7.062, 5.534, 6.758], [7.237, 10.499, 7.109], [4.162, 5.746, 8.218], [7.072, 0.865, 4.294], [6.604, 1.049, 9.512], [7.953, 7.274, 2.83], [0.999, 10.153, 3.509], [6.926, 4.141, 3.704], [1.336, 9.086, 6.411], [8.828, 10.261, 9.635], [8.921, 8.084, 7.351], [1.64, 3.985, 6.18], [1.085, 5.079, 1.199], [6.154, 7.888, 8.402], [7.895, 4.843, 1.355], [10.036, 5.353, 7.485], [7.151, 1.767, 1.371], [3.826, 0.495, 3.03], [2.8, 6.35, 5.506], [6.237, 6.801, 0.154], [9.535, 1.594, 10.583], [0.237, 11.119, 8.504], [8.52, 8.063, 10.862], [4.325, 1.066, 0.142], [1.918, 3.338, 3.668]], "O": [[1.636, 0.581, 9.168], [10.186, 0.073, 9.754], [9.879, 2.894, 9.467], [9.135, 8.619, 9.038], [3.591, 5.271, 9.805], [6.985, 7.416, 9.93], [0.226, 9.887, 5.158], [7.695, 7.26, 1.06], [3.075, 2.026, 3.54], [3.536, 11.238, 1.314], [4.686, 7.394, 0.392], [4.169, 7.092, 4.788], [0.243, 0.338, 2.991], [8.753, 9.655, 6.53], [10.2, 7.931, 0.19], [10.755, 0.51, 7.016], [7.76, 11.224, 8.635], [0.702, 2.918, 4.881], [5.467, 1.908, 1.137], [1.515, 7.512, 5.674], [2.941, 5.427, 6.995], [9.896, 5.679, 9.174], [4.496, 7.442, 8.416], [2.755, 10.401, 3.705], [10.151, 1.494, 0.897], [6.603, 2.336, 8.368], [5.107, 0.326, 10.012], [6.647, 0.386, 6.016], [10.054, 6.959, 6.733], [9.495, 8.06, 3.023], [6.498, 7.745, 3.631], [2.169, 4.907, 4.618], [2.731, 2.759, 6.826], [7.093, 2.667, 4.692], [8.152, 5.498, 3.029], [7.727, 0.682, 2.598], [6.437, 5.075, 0.32], [7.726, 1.565, 10.873], [6.55, 5.299, 5.155], [0.212, 4.549, 7.007], [0.722, 8.885, 2.329], [3.173, 2.312, 11.071], [5.73, 5.016, 7.784], [7.61, 3.292, 2.154], [8.498, 4.576, 7.073], [9.13, 4.566, 0.251], [2.37, 8.128, 10.457], [8.199, 9.789, 11.16], [1.273, 3.573, 2.09], [2.814, 9.989, 6.576], [5.42, 4.903, 3.055], [5.346, 0.284, 3.849], [2.572, 5.974, 1.043], [0.01, 6.076, 2.151], [5.989, 9.449, 7.639], [7.368, 7.204, 7.257], [0.536, 9.412, 7.974], [9.016, 0.567, 4.839], [0.677, 4.591, 10.81]], "Sr": [[4.777, 9.519, 5.226], [5.201, 2.702, 6.42], [4.264, 4.075, 1.115], [9.439, 10.489, 1.905], [2.065, 3.112, 9.206], [8.783, 2.134, 6.962], [3.405, 9.915, 8.948], [0.29, 7.504, 9.48], [1.295, 1.29, 0.908], [7.418, 4.245, 9.527], [1.811, 0.873, 5.712], [10.017, 2.255, 3.207], [10.969, 6.328, 4.548], [3.094, 8.739, 1.614]]}}, "structure_relaxed_by_dft": {"cubic_cell_side_angstrom": 11.26, "positions_angstrom": {"Al": [[10.005, 10.743, 5.762], [3.256, 6.668, 10.837], [5.546, 6.336, 4.067], [10.789, 7.694, 1.808], [10.312, 4.416, 10.295], [7.057, 5.537, 6.751], [7.233, 10.502, 7.103], [4.155, 5.742, 8.211], [7.07, 0.87, 4.293], [6.604, 1.042, 9.514], [7.958, 7.277, 2.83], [1.001, 10.144, 3.513], [6.931, 4.142, 3.702], [1.33, 9.08, 6.412], [8.82, 10.256, 9.636], [8.916, 8.085, 7.346], [1.649, 3.992, 6.186], [1.08, 5.067, 1.202], [6.148, 7.887, 8.394], [7.9, 4.841, 1.353], [10.032, 5.357, 7.478], [7.158, 1.77, 1.364], [3.824, 0.491, 3.039], [2.797, 6.35, 5.494], [6.235, 6.796, 0.151], [9.541, 1.595, 10.577], [0.232, 11.113, 8.503], [8.513, 8.059, 10.855], [4.326, 1.059, 0.147], [1.913, 3.335, 3.673]], "O": [[1.637, 0.573, 9.171], [10.182, 0.073, 9.754], [9.883, 2.893, 9.456], [9.124, 8.619, 9.032], [3.574, 5.268, 9.794], [6.978, 7.416, 9.923], [0.226, 9.881, 5.158], [7.692, 7.257, 1.06], [3.073, 2.024, 3.547], [3.537, 11.234, 1.323], [4.678, 7.38, 0.385], [4.158, 7.093, 4.766], [0.244, 0.336, 3.001], [8.746, 9.655, 6.524], [10.194, 7.938, 0.191], [10.748, 0.505, 7.014], [7.76, 11.223, 8.629], [0.698, 2.922, 4.888], [5.475, 1.913, 1.122], [1.512, 7.509, 5.675], [2.943, 5.417, 6.978], [9.892, 5.683, 9.169], [4.487, 7.44, 8.404], [2.754, 10.4, 3.718], [10.151, 1.499, 0.899], [6.588, 2.336, 8.374], [5.109, 0.313, 10.018], [6.653, 0.411, 6.024], [10.042, 6.957, 6.717], [9.502, 8.061, 3.019], [6.499, 7.746, 3.626], [2.165, 4.907, 4.61], [2.733, 2.753, 6.825], [7.102, 2.674, 4.69], [8.163, 5.499, 3.026], [7.72, 0.684, 2.595], [6.441, 5.07, 0.316], [7.735, 1.555, 10.868], [6.554, 5.307, 5.145], [0.217, 4.56, 7.003], [0.738, 8.876, 2.329], [3.17, 2.306, 11.076], [5.724, 5.017, 7.775], [7.61, 3.292, 2.152], [8.493, 4.577, 7.072], [9.128, 4.56, 0.242], [2.358, 8.126, 10.468], [8.189, 9.785, 11.158], [1.259, 3.558, 2.094], [2.811, 9.985, 6.583], [5.424, 4.905, 3.044], [5.345, 0.28, 3.855], [2.569, 5.96, 1.052], [0.008, 6.07, 2.147], [5.986, 9.45, 7.634], [7.362, 7.205, 7.252], [0.52, 9.408, 7.968], [9.012, 0.566, 4.832], [0.682, 4.586, 10.805]], "Sr": [[4.771, 9.505, 5.233], [5.2, 2.697, 6.425], [4.269, 4.08, 1.103], [9.428, 10.489, 1.909], [2.061, 3.085, 9.204], [8.772, 2.136, 6.949], [3.409, 9.901, 8.954], [0.286, 7.514, 9.481], [1.294, 1.278, 0.916], [7.42, 4.248, 9.514], [1.806, 0.872, 5.712], [10.017, 2.263, 3.208], [10.963, 6.328, 4.546], [3.11, 8.735, 1.625]]}}, "run_times": ["melt and quench on the learned potential PET-MAD-S 1.6 (with VASP's single points, to correct its pressure), 6 runs (98 to 103 atoms): 6,741 to 10,944 s each on 4 vCPUs (AMD EPYC).", "r²SCAN+rVV10 relaxation in VASP, 6 runs (98 to 103 atoms): 309 to 832 s each on 16 vCPUs (AMD EPYC, Intel Xeon).", "r²SCAN response to a field in VASP, 4 runs (103 atoms): 737 to 1,138 s each on 16 vCPUs (AMD EPYC, Intel Xeon).", "r²SCAN+rVV10 force constants in VASP, 4 runs (103 atoms): 472 to 678 s each on 16 vCPUs (AMD EPYC, Intel Xeon).", "r²SCAN+rVV10 elastic constants in VASP, 6 runs (98 to 103 atoms): 952 to 1,231 s each on 16 vCPUs (AMD EPYC, Intel Xeon).", "HSE06 levels in VASP, 4 runs (103 atoms): 147 to 329 s each on 16 vCPUs (AMD EPYC, Intel Xeon).", "r²SCAN optical spectrum in VASP, 4 runs (103 atoms): 667 to 944 s each on 16 vCPUs (AMD EPYC, Intel Xeon)."]}